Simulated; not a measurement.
{"formula": "Y2Pt2S7", "space_group": "Fd-3m", "property": "relaxed structure and formation energy", "method": {"name": "r²SCAN", "program": "dft", "known_error": "On compounds other than oxides and halides in our tests, it missed measured formation enthalpies by 0.06 eV per atom and volumes by 1.6% on average. Its competing phases and elements may have used any of our builds. Put on one zero, their energies agreed within 0.13 meV per atom in nine of ten, but about one magnetic run in fifty ended in another state."}, "notes": ["A learned potential took the relaxation's first steps, and DFT finished it. No distortion of lower symmetry was looked for, except any that an order of spins or orbitals brings, so the crystal may be unstable against one.", "The values with spin–orbit coupling rest on a further run, with no atom moved. All the others leave it out.", "The hull is built from a list of measured and predicted phases of these elements, in the same method. Most of those were relaxed by a learned potential and then loosely by DFT, which in a few left the potential's cell as it was.", "In our tests the cohesive energies of 22 transition metals missed by 0.4 eV per atom on average, and a compound carries its elements' errors in proportion.", "A label such as S1 counts that element's sites, in the structure's order.", "The formation energy is relative to hcp Y (ferromagnetic in r²SCAN, unlike the real metal; the moments lower that metal by about 40 meV per Y atom), fcc Pt and orthorhombic S₈.", "Our list of phases has no other structure of this formula, so none was compared.", "The relaxed crystal is itself among the listed phases, one from the Materials Project."], "caution": "Some of these results are doubtful; see the notes after them.", "structure": {"origin_choice": 2, "cell": {"a": 12.171}, "sites": [["Y", "16c", 0, 0, 0], ["Pt", "16d", 0.5, 0.5, 0.5], ["S", "8a", 0.125, 0.125, 0.125], ["S", "48f", 0.4141, 0.125, 0.125]], "relaxed_in": "r²SCAN", "before_relaxation": {"source": "a calculated one from the Materials Project", "space_group": "Fd-3m", "origin_choice": 2, "cell": {"a": 12.244}, "sites": [["Y", "16c", 0, 0, 0], ["Pt", "16d", 0.5, 0.5, 0.5], ["S", "8a", 0.125, 0.125, 0.125], ["S", "48f", 0.4125, 0.125, 0.125]]}}, "values": {"formation_energy_eV_per_atom": -1.258, "energy_above_hull_meV_per_atom": 82, "cohesive_energy_eV_per_atom": 4.92, "band_gap_eV": 0.55, "gap_is_direct": false, "least_direct_gap_eV": 0.74, "density_g_per_cm3": 5.84, "volume_Å3_per_atom": 20.49, "magnetic_order": "none", "formation_energy_with_spin_orbit_eV_per_atom": -1.259, "band_gap_with_spin_orbit_eV": 0.55, "least_direct_gap_with_spin_orbit_eV": 0.66, "dimensions_of_bonding": 3, "is_polar": false, "nearest_neighbours_Å": {"Pt–S": 2.39, "Y–S": 2.64}, "neighbours": {"Y": "8 S (2 at 2.64 and 6 at 2.94 Å)", "Pt": "6 S at 2.39 Å [PtS₆ octahedron, angles 81 to 99°]", "S1": "4 Y at 2.64 Å", "S2": "2 Pt at 2.39 Å (128° apart) and 2 Y at 2.94 Å"}, "lowest_mixture_of_other_formulas": [{"formula": "PtS2", "space_group": "P-3m1", "share_of_atoms": 0.545, "formation_energy_eV_per_atom": -0.45, "structure_is_from": "the Materials Project"}, {"formula": "Y2S3", "space_group": "Ia-3", "share_of_atoms": 0.455, "formation_energy_eV_per_atom": -2.408, "structure_is_by_analogy": true}], "energy_above_that_mixture_meV_per_atom": 82}, "notes_on_the_results": {"notes": ["With a gap as narrow as this crystal's, r²SCAN can put the wrong valley lowest, as it does in Ge.", "Through its 8 S, Y shares edges with 6 Y and 6 Pt. Through its 6 S, Pt shares edges with 6 Y, and corners with 6 Pt (Pt–S–Pt 128°).", "The Y₂S₃ in the mixture lies 9 meV per atom below a measured form, which is in space group P2_1/m (COD 4030479).", "No moments survive from a start with parallel spins.", "The band gap is indirect, from X to Γ. The least direct gap lies at Γ.", "At its size, the gap in r²SCAN is typically 20 to 40% too narrow, by our tests, and can be under half the real one."]}, "run_times": {"relaxation_and_ground_state": ["The learned potential PET-MAD, first guess at the structure, which DFT may not use (22 atoms): 13 s on 4 vCPUs (AMD EPYC).", "r²SCAN single point, 4 runs (22 atoms): from 10 s (3×3×3 k-mesh) to 17 s (5×5×5 k-mesh) on 4 vCPUs (AMD EPYC), summing to 60 s.", "r²SCAN relaxation (22 atoms, 4×4×4 k-mesh, 5 steps): 10 s on 16 vCPUs (AMD EPYC).", "r²SCAN single point with band energies (22 atoms, 4×4×4 k-mesh, bands at 33 k-points): 11 s on 16 vCPUs (AMD EPYC).", "r²SCAN single point with band energies, 2 runs (22 atoms, 4×4×4 k-mesh): 11 s (bands at 6 k-points) and 16 s (bands at 11 k-points) on 4 vCPUs (AMD EPYC).", "r²SCAN+SOC single point with band energies (22 atoms, 3×3×3 k-mesh, bands at 7 k-points): 12 s on 16 vCPUs (AMD EPYC).", "Together these used 15 vCPU-minutes."]}}